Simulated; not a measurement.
{"formula": "CsSbS2", "space_group": "P2_1/c", "property": "the gap and the moments in a hybrid functional", "method": {"name": "a hybrid functional, starting from the crystal as relaxed in r²SCAN+rVV10", "program": "dft", "settings": {"hybrid": "PBE0"}, "run_in": "PBE0", "as_run": ["The DFT code calculated the crystal as relaxed in r²SCAN+rVV10, with no atom moved, in PBE0, which has 25% exact exchange at every range, with the rest of exchange and correlation from PBE."], "in_general": "Bands and any moments are made self-consistent in the hybrid from the ground state's magnetic order, with atoms held and without spin–orbit coupling. The less a crystal screens, the more exact exchange it needs. In our tests against 125 nonmagnetic solids' measured gaps, HSE06 was mostly nearer where PBE0 gave under 5 eV, which averaged 0.5 too wide. PBE0 was nearer above. Beyond 6.5 eV both fell short. The DFT code gives the levels and the moments, and our own scripts find the band edges among them."}, "notes": ["The DFT code calculated the crystal as relaxed in r²SCAN+rVV10, with no atom moved, in PBE0, which has 25% exact exchange at every range, with the rest of exchange and correlation from PBE."], "structure": {"cell": {"a": 7.539, "b": 9.802, "c": 7.121, "beta": 102.32}, "sites": [["Cs", "4e", 0.1564, 0.0688, 0.2896], ["Sb", "4e", 0.4059, 0.6675, 0.3617], ["S", "4e", 0.1849, 0.7452, 0.547], ["S", "4e", 0.3174, 0.0655, 0.8019]], "relaxed_in": "r²SCAN+rVV10", "starting_structure": "a measured one from the Crystallography Open Database"}, "values": {"band_gap_by_PBE0_in_eV": 3.29}, "notes_on_the_results": {"notes": ["Band gap (PBE0): 3.29 eV, indirect, from a point near k = (0.05, 0, 0.34) to a point near k = (0.33, 0, 0). The least direct gap is 3.47 eV, at a point near k = (0.5, 0.25, 0). r²SCAN+rVV10's own gap is 2.15 eV, and its least direct gap is 2.33 eV. Here k is in the reciprocal axes of the conventional cell."]}, "run_times": {"this_calculation": ["PBE0 single point with band energies (16 atoms, 20 k-points, bands at 10 k-points): 49 s on 16 vCPUs (AMD EPYC)."]}}